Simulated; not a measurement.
{"formula": "W2Se3S", "space_group": "P-6m2", "property": "electric field gradients and quadrupole couplings", "method": {"name": "r²SCAN+rVV10", "program": "dft", "known_error": "In our tests on 74 crystals, 83 quadrupole couplings of various elements lay typically 10% from the measured ones, and within 25% four times in five, though small ones can be far off."}, "notes": ["The gradients are for atoms at rest. Vzz is the tensor's principal value of largest size. A coupling is the size of eQVzz/h, for the isotope's tabulated quadrupole moment Q (Stone, IAEA, INDC(NDS)-0833, 2021). A site's number counts its element's sites in the structure's order.", "Spin–orbit coupling is left out, which can move the gradients at and beside W. In our tests it moved some heavy elements' by next to nothing, and Bi's in Bi₂Se₃ by over half.", "We haven't compared a gradient at W1, W2 and W3 with measurement, so the known error doesn't cover it."], "caution": "The crystal's structure or ground state is in some doubt; see the notes after the results.", "structure": {"cell": {"a": 3.265, "c": 25.983}, "sites": [["W", "1a", 0, 0, 0], ["W", "1b", 0, 0, 0.5], ["W", "2h", "1/3", "2/3", 0.2543], ["Se", "2g", 0, 0, 0.1897], ["Se", "2g", 0, 0, 0.3188], ["Se", "2h", "1/3", "2/3", 0.0646], ["S", "2h", "1/3", "2/3", 0.441]], "relaxed_in": "r²SCAN+rVV10", "starting_structure": "a calculated one from the Alexandria database"}, "values": {"sites": {"W1": {"Vzz_1e21_V_per_m2": -16.2, "asymmetry": 0.0}, "W2": {"Vzz_1e21_V_per_m2": -19.4, "asymmetry": 0.0}, "W3": {"Vzz_1e21_V_per_m2": -16.2, "asymmetry": 0.0}, "Se1": {"Vzz_1e21_V_per_m2": -7.83, "asymmetry": 0.0}, "Se2": {"Vzz_1e21_V_per_m2": -7.95, "asymmetry": 0.0}, "Se3": {"Vzz_1e21_V_per_m2": -7.84, "asymmetry": 0.0}, "S": {"Vzz_1e21_V_per_m2": -5.56, "asymmetry": 0.0, "Vzz_axis": "along c", "isotope": "33S", "quadrupole_coupling_size_MHz": 9.32, "highest_NQR_line_MHz": 4.66}}}, "ground_state": {"method": "r²SCAN+rVV10", "program": "dft", "energy_above_hull_meV_per_atom": 10, "magnetic_order": "none"}, "notes_on_the_results": {"notes": ["By Löwdin's projections, S's p orbital along the axis of Vzz holds 1.56 electrons, and the two across it 1.41 each on average. These counts move charge from anions to cations, so they compare only between sites with like neighbours, and to about 0.03 electron. In our tests an imbalance of under 0.2 electron followed the gradient poorly.", "The remaining notes are on the crystal's structure and ground state.", "At its size, the gap in r²SCAN+rVV10 is typically 20 to 40% too narrow, by our tests, and can be under half the real one."]}, "run_times": {"this_property": ["r²SCAN+rVV10 single point with electric field gradients (12 atoms, 288 k-points): 28 s on 4 vCPUs (AMD EPYC).", "r²SCAN+rVV10 single point (12 atoms, 288 k-points): 64 s on 4 vCPUs (Intel Xeon).", "Together these used 6.1 vCPU-minutes."]}}